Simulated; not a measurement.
{"formula": "Sr2GdCu2IrO8", "space_group": "P4/mmm", "property": "magnetic ground state among collinear orders", "method": {"name": "r²SCAN", "program": "The DFT code, and the DFT code for spin–orbit coupling, in r²SCAN's locally collinear form", "known_error": "On compounds whose moments are Gd's in our tests, it told rightly whether a magnet has a net moment or is an antiferromagnet in 74 of 88, and gave a net moment to 14 of the 68 antiferromagnets. Its competing phases and elements may have used any of our builds. Put on one zero, their energies agreed within 0.13 meV per atom in nine of ten, but about one magnetic run in fifty ended in another state."}, "notes": ["The moments are spins alone, and a site's is that within a sphere whose radius is about 0.4 of its atom's shortest bond.", "A label such as O2 counts that element's sites, in the structure's order.", "The values with spin–orbit coupling rest on a further run, with no atom moved and the spins started along c. All the others leave it out.", "r²SCAN binds monovalent Cu in oxides too weakly against divalent Cu and the metal, by about 0.1 eV for each Cu atom in our test against measurement. So it makes Cu₂O unstable against CuO and Cu, though the real one is stable.", "Without a U, r²SCAN can turn an insulating oxide or halide with moments into a metal.", "r²SCAN can give a metal moments that are too large, or that the real one lacks, and can choose the wrong order."], "caution": "Some of these results are doubtful; see the notes after them.", "values": {"magnetic_order": "antiferromagnetic", "kind_of_order_is_decided_in_this_method": null, "net_moment_μB_per_formula_unit": 0.0, "site_moments_μB": {"Gd": [6.89, -6.89], "Cu": [0.48, -0.48], "Ir": [0.27, -0.27], "O2": [0.06, -0.06]}, "with_spin_orbit": {"sizes_of_spin_moments_μB": {"Gd": 6.86, "Cu": 0.49, "Ir": 0.13}}, "without_it_on_the_same_k_points": {"sizes_of_spin_moments_μB": {"Gd": 6.89, "Cu": 0.5, "Ir": 0.28}}, "list_of_orders": [{"order": "the ground state's order (spins opposed in all of the Cu–Cu pairs at 3.30 Å, all at 3.84 Å, all of the Ir–Ir pairs at 3.84 Å, none of the Cu–Ir pairs at 4.17 Å, half of the Cu–Gd pairs at 3.18 Å and half of the Gd–Ir pairs at 6.42 Å)", "energy_meV_per_magnetic_atom": -71}, {"order": "spins opposed in none of the Cu–Cu pairs at 3.30 Å, all at 3.84 Å, all of the Ir–Ir pairs at 3.84 Å, none of the Cu–Ir pairs at 4.17 Å, half of the Cu–Gd pairs at 3.18 Å and half of the Gd–Ir pairs at 6.42 Å", "energy_meV_per_magnetic_atom": -59}, {"order": "Gd opposed to Ir (spins opposed in none of the Cu–Cu pairs at 3.30 Å, none at 3.84 Å, none of the Ir–Ir pairs at 3.84 Å, none of the Cu–Ir pairs at 4.17 Å, all of the Cu–Gd pairs at 3.18 Å and all of the Gd–Ir pairs at 6.42 Å) (0.2 μB on Cu and 0.8 μB on Ir)", "energy_meV_per_magnetic_atom": -6.2}, {"order": "Gd opposed to Ir (spins opposed in all of the Cu–Cu pairs at 3.30 Å, none at 3.84 Å, none of the Ir–Ir pairs at 3.84 Å, half of the Cu–Ir pairs at 4.17 Å, half of the Cu–Gd pairs at 3.18 Å and all of the Gd–Ir pairs at 6.42 Å) (0.2 μB on Cu and 0.8 μB on Ir)", "energy_meV_per_magnetic_atom": -4.1}, {"order": "parallel spins (0.1 μB on Cu and 0.7 μB on Ir)", "energy_meV_per_magnetic_atom": 0}, {"order": "Gd opposed to Ir (spins opposed in none of the Cu–Cu pairs at 3.30 Å, none at 3.84 Å, none of the Ir–Ir pairs at 3.84 Å, all of the Cu–Ir pairs at 4.17 Å, none of the Cu–Gd pairs at 3.18 Å and all of the Gd–Ir pairs at 6.42 Å) (0.2 μB on Cu and 0.4 μB on Ir)", "energy_meV_per_magnetic_atom": 26}]}, "structure": {"cell": {"a": 3.831, "c": 11.662}, "sites": [["Sr", "2g", 0, 0, 0.3043], ["Gd", "1a", 0, 0, 0], ["Cu", "2h", 0.5, 0.5, 0.1406], ["Ir", "1d", 0.5, 0.5, 0.5], ["O", "2e", 0, 0.5, 0.5], ["O", "2h", 0.5, 0.5, 0.3292], ["O", "4i", 0, 0.5, 0.1273]], "relaxed_in": "r²SCAN", "starting_structure": "a calculated one from the Materials Project"}, "ground_state": {"method": "r²SCAN", "program": "The DFT code, and the DFT code for spin–orbit coupling, in r²SCAN's locally collinear form", "energy_above_hull_meV_per_atom": 48}, "notes_on_the_results": {"notes": ["With spin–orbit coupling, Ir's spin density can point many ways within each atom, and r²SCAN has no unique form for that. The run with it takes the locally collinear form, which follows the spin's direction at each point. The gap and Ir's spin can depend strongly on that choice, and on the code. The projected form, which is the DFT code's default and takes only the spin along one axis, tends to give narrower gaps, and the multicollinear form wider ones. None is known to be the most accurate.", "The integral of the spin density's size, whatever its direction, is 8.61 μB per formula unit with the coupling and 8.97 without it.", "By their coarse meshes of k-points, the list's energies can be several meV off.", "The crystal's relaxation began in space group Amm2 with 14 atoms in the primitive cell, and ended within 0.03 Å of the higher symmetry of space group P4/mmm.", "Spins are opposed in all of the Gd–Gd pairs at 3.83 Å and in none at 5.42 Å. The spins form alternating (111) layers, 2.6 Å apart. The pairs of Cu spins that O bridges at over 140° are Cu–O–Cu at 3.83 Å (171°), all opposed.", "This is the lowest state found from 14 collinear starts. The list's distances and energies, per Gd, are from rougher runs with fewer k-points, on the structure relaxed from parallel spins. With the two compared states relaxed and with the full k-points, this state lies 52 meV per Gd below parallel spins. The list leaves out further states, from −3.7 up."]}}